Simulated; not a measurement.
{"material": "amorphous SiO₂/largely crystalline HfO₂ with an oxide layer of 50% Lu and 50% Ti", "family": "dipole layers between amorphous silica and largely crystalline hafnia", "design": {"dopant": "Lu", "codopant": "Ti", "share": 50}, "added_cations_1e14_per_cm2": {"Lu": 3.63, "Ti": 3.63}, "method": "Learned potentials made this structure. NEP89 quenched the two films, and PET-MAD relaxed them, and then, with every mass set to 25 u, melted the middle of the stack at 5000 K, held it at 3200 K for 4.5 ps, cooled it to 1400 K in 9 ps and then to 100 K, and relaxed it. r²SCAN at 500 eV (PAW, Γ point, dipole correction) then relaxed it for up to 12 steps, towards 0.12 eV/Å. Atoms tagged 0 stayed where the potentials put them, and those tagged 2 moved as one body. The undoped stacks' and crystalline oxides' values were calculated beforehand in the DFT code, with the same PAW files. A threshold shift is the vacuum step of a blank, which is the same stack with a layer of HfO₂, less this stack's.", "check_against_measurements": "This method missed its check: for six elements, differences between mean shifts were 0.32 V off, where 0.25 was allowed and predicting no change gives 0.44. That supports a large change's direction, and not its size. The other quantities are unchecked. No measured shift was compared for Lu. Measured with Ti alone, in other stacks: about +0.25 V for 1 nm of its oxide (Maeng et al., Applied Physics Letters 96, 082905, 2010).", "limits": "There is no silicon channel, gate metal or fixed charge, and the layer was put at the interface by hand. The potentials have no explicit long-range electrostatics. PET-MAD's energies favour large dipoles more than r²SCAN's do, so it probably exaggerates differences between layers. The slab's free faces can set its gap. The melt's height is fixed by an assumed volume for each oxide, which the added thickness mostly repeats.", "note": "This is one small glass. Its step scatters from glass to glass by 0.6 to 1.2 V, depending on the layer, so only the mean of many is a prediction. A state's shares are as the DFT code divides it among the atoms, and another division would give other shares.", "zero_of_the_shifts": "The blank only adds HfO₂ to HfO₂, which should shift nothing, yet its vacuum step lies 0.26 ± 0.05 V from that of the stack with no layer, for an unknown cause. So the zero of these shifts is unsure by about that much, and those from the blank were mostly more negative than the measured ones. This layer's mean shift is negative from the blank and positive from the stack with no layer, so the calculation doesn't show which way it moves a threshold.", "threshold_shift_of_all_cells_V": {"mean": -0.128, "standard_error": 0.069, "cells": 127, "mean_from_the_stack_with_no_layer": 0.135}, "r2SCAN": {"vacuum_step_hafnia_less_silica_eV": -0.378, "slab_gap_eV": 2.318, "highest_filled_state_shares": {"O": 0.95, "Si": 0.0, "Hf": 0.05, "Ti": 0.0, "Lu": 0.0}, "lowest_empty_state_shares": {"O": 0.19, "Si": 0.01, "Hf": 0.01, "Ti": 0.78, "Lu": 0.01}, "threshold_shift_V": -0.898, "largest_force_left_eV_per_angstrom": 0.13, "dopants": {"Lu": {"effective_coordination_number": 5.63, "oxygen_bond_angstrom": 2.23, "share_of_its_oxygens_on_Si": 0.32, "share_of_its_oxygens_on_Hf": 0.64}, "Ti": {"effective_coordination_number": 4.03, "oxygen_bond_angstrom": 1.854, "share_of_its_oxygens_on_Si": 0.33, "share_of_its_oxygens_on_Hf": 0.53}}, "Si_O_Si_bridges": 41, "oxygens_on_one_Si": 14, "O_O_bonds": 0}, "structure_from_the_learned_potentials": {"cell_angstrom": [10.5, 10.5, 29.0], "elements": "O O O O O O Si O Si Si Si O O O O O Si Si Si O O O O O O Si Si Si O O O Si O O O O Si O O O O Si O O O O Si Si O O Si Si O O Si O O O O O Si Si Si Si O O O Si O O O Si O O Hf O O Hf Hf Hf O O O Hf O O O O Hf O O O Hf O O Hf O O O O Hf O Hf O O Hf O O O O O O Hf Hf Hf O Hf Hf O O O Hf Hf O Hf O O O Hf O Hf O O O O O O O O Hf Hf O O Hf O Ti O O O O O O Lu Lu Ti O O Lu O Ti O Ti O O Lu O", "tags": "0100011001001011101011011001110111101000011011110111000011000001101010102222111211211221221221212221112212222111221111111222111212112121212222111111111111111111111111", "positions_angstrom": [[2.609, 7.785, 8.272], [6.642, 5.976, 11.788], [5.663, 5.964, 8.489], [4.306, 8.141, 6.324], [8.296, 1.01, 6.16], [5.773, 8.201, 10.774], [9.164, 3.311, 11.015], [8.242, 5.737, 7.484], [5.286, 4.387, 8.423], [9.964, 2.137, 13.46], [10.488, 8.053, 6.438], [6.395, 3.799, 7.413], [3.614, 10.316, 16.501], [2.153, 3.563, 5.704], [5.428, 4.008, 10.02], [9.886, 9.803, 10.774], [2.47, 8.14, 11.798], [8.825, 5.439, 5.998], [1.281, 7.319, 9.049], [3.838, 4.085, 7.761], [3.876, 1.503, 9.169], [1.35, 8.831, 12.792], [0.274, 1.742, 5.994], [7.619, 3.623, 11.29], [3.478, 9.293, 11.249], [6.728, 1.001, 6.491], [0.624, 3.317, 6.238], [2.366, 1.498, 13.166], [7.853, 6.991, 9.713], [9.492, 1.845, 10.449], [6.477, 1.127, 8.118], [5.23, 0.579, 9.064], [1.945, 3.28, 9.978], [5.653, 0.289, 10.611], [5.254, 4.239, 12.763], [6.797, 8.0, 7.508], [0.853, 4.239, 9.274], [1.538, 8.068, 5.92], [9.853, 0.628, 8.188], [2.889, 5.972, 6.248], [6.051, 10.086, 6.067], [4.929, 2.17, 17.98], [1.376, 0.744, 9.774], [4.785, 4.361, 5.344], [2.981, 1.641, 11.677], [1.396, 5.73, 9.183], [2.572, 1.783, 10.127], [10.257, 0.569, 9.78], [9.567, 6.902, 5.7], [9.918, 4.35, 10.039], [5.074, 9.501, 11.454], [7.101, 7.369, 11.089], [9.976, 4.324, 5.668], [4.895, 9.647, 8.388], [7.15, 6.618, 8.301], [6.222, 2.207, 5.507], [4.532, 0.772, 18.783], [1.322, 7.842, 10.591], [7.487, 4.775, 5.235], [0.604, 3.731, 7.792], [3.409, 4.463, 6.227], [5.507, 8.925, 7.07], [6.265, 3.812, 5.793], [6.164, 4.385, 11.469], [3.259, 6.926, 12.447], [0.049, 7.833, 8.089], [3.627, 5.425, 15.556], [2.859, 7.511, 6.688], [8.01, 8.158, 12.181], [9.984, 9.557, 6.089], [9.42, 9.176, 13.884], [9.77, 0.587, 6.581], [8.885, 3.635, 21.751], [1.892, 8.886, 21.758], [7.135, 10.3, 22.237], [3.635, 1.24, 23.765], [7.262, 5.13, 20.103], [5.426, 5.293, 19.324], [2.05, 7.304, 19.601], [5.387, 2.387, 23.339], [9.329, 2.681, 17.833], [8.394, 8.066, 16.16], [3.64, 8.931, 23.716], [8.948, 9.037, 19.659], [2.266, 8.407, 17.915], [1.888, 6.164, 21.949], [7.138, 6.491, 23.761], [10.438, 10.382, 20.057], [7.137, 5.05, 22.235], [1.888, 3.636, 21.754], [6.177, 5.44, 17.535], [5.39, 3.633, 21.752], [3.636, 10.299, 22.24], [0.002, 7.52, 19.693], [8.887, 8.884, 21.755], [6.7, 7.289, 17.118], [0.138, 6.491, 23.763], [5.385, 0.913, 21.951], [7.137, 1.241, 23.761], [8.564, 1.516, 13.066], [2.731, 3.687, 15.742], [9.278, 5.521, 17.557], [8.886, 2.388, 23.336], [3.638, 3.682, 23.71], [0.278, 4.88, 20.073], [1.889, 7.635, 23.341], [1.887, 0.914, 21.95], [0.136, 1.242, 23.763], [3.639, 6.489, 23.761], [2.526, 2.89, 13.973], [0.803, 0.111, 17.061], [3.454, 5.551, 20.132], [0.137, 10.301, 22.239], [3.637, 5.05, 22.235], [9.108, 5.828, 19.438], [0.672, 7.952, 15.691], [2.267, 7.024, 16.28], [10.379, 1.168, 18.475], [7.979, 7.485, 18.842], [0.744, 1.206, 13.094], [3.986, 2.495, 16.693], [5.388, 7.636, 23.337], [1.887, 2.387, 23.339], [0.136, 8.932, 23.714], [5.388, 9.262, 19.506], [3.707, 8.036, 15.163], [1.111, 5.233, 15.173], [8.887, 0.911, 21.948], [2.676, 10.44, 18.206], [5.385, 8.885, 21.752], [9.899, 9.415, 16.021], [7.172, 9.991, 20.135], [5.388, 6.162, 21.946], [3.396, 9.362, 19.901], [7.134, 8.933, 23.711], [6.331, 6.921, 15.045], [7.137, 3.684, 23.713], [10.212, 2.874, 14.859], [0.134, 3.683, 23.71], [0.137, 5.051, 22.236], [8.888, 7.636, 23.34], [8.888, 6.163, 21.949], [5.237, 7.363, 18.93], [9.99, 4.01, 16.547], [8.891, 10.152, 17.91], [4.238, 9.803, 14.937], [8.997, 5.174, 14.781], [6.238, 9.298, 17.6], [6.465, 1.848, 17.502], [4.584, 3.445, 18.944], [10.035, 3.533, 12.454], [10.125, 6.635, 12.87], [7.512, 10.368, 13.661], [4.687, 6.102, 13.822], [10.168, 8.616, 12.224], [6.047, 10.49, 15.301], [8.5, 0.424, 15.568], [8.269, 7.115, 14.233], [1.342, 3.568, 17.21], [10.442, 5.083, 13.759], [2.062, 5.973, 18.081], [7.118, 0.296, 16.801], [5.514, 9.625, 12.999], [1.767, 1.654, 19.016], [2.093, 3.912, 19.339], [3.124, 0.298, 13.91]]}, "structure_after_r2SCAN": {"cell_angstrom": [10.5, 10.5, 29.0], "elements": "O O O O O O Si O Si Si Si O O O O O Si Si Si O O O O O O Si Si Si O O O Si O O O O Si O O O O Si O O O O Si Si O O Si Si O O Si O O O O O Si Si Si Si O O O Si O O O Si O O Hf O O Hf Hf Hf O O O Hf O O O O Hf O O O Hf O O Hf O O O O Hf O Hf O O Hf O O O O O O Hf Hf Hf O Hf Hf O O O Hf Hf O Hf O O O Hf O Hf O O O O O O O O Hf Hf O O Hf O Ti O O O O O O Lu Lu Ti O O Lu O Ti O Ti O O Lu O", "tags": "0100011001001011101011011001110111101000011011110111000011000001101010102222111211211221221221212221112212222111221111111222111212112121212222111111111111111111111111", "positions_angstrom": [[2.609, 7.785, 8.272], [6.512, 5.975, 11.72], [5.663, 5.964, 8.489], [4.306, 8.141, 6.324], [8.296, 1.01, 6.16], [5.848, 8.244, 10.619], [9.168, 3.272, 10.992], [8.242, 5.737, 7.484], [5.286, 4.387, 8.423], [9.964, 1.963, 13.369], [10.488, 8.053, 6.438], [6.395, 3.799, 7.413], [3.592, 10.09, 16.315], [2.153, 3.563, 5.704], [5.438, 3.957, 9.995], [9.914, 9.773, 10.708], [2.542, 8.102, 11.692], [8.825, 5.439, 5.998], [1.278, 7.306, 9.023], [3.838, 4.085, 7.761], [3.858, 1.517, 9.045], [1.482, 8.787, 12.741], [0.274, 1.742, 5.994], [7.648, 3.668, 11.284], [3.505, 9.256, 11.087], [6.728, 1.001, 6.491], [0.624, 3.317, 6.238], [2.363, 1.422, 13.008], [7.885, 6.922, 9.709], [9.452, 1.83, 10.367], [6.477, 1.127, 8.118], [5.211, 0.599, 9.026], [1.96, 3.285, 9.965], [5.625, 0.335, 10.572], [5.259, 4.154, 12.743], [6.797, 8.0, 7.508], [0.859, 4.236, 9.272], [1.538, 8.068, 5.92], [9.853, 0.628, 8.188], [2.889, 5.972, 6.248], [6.051, 10.086, 6.067], [5.156, 2.074, 17.545], [1.373, 0.754, 9.707], [4.785, 4.361, 5.344], [3.044, 1.558, 11.55], [1.403, 5.725, 9.166], [2.578, 1.778, 10.039], [10.26, 0.557, 9.757], [9.567, 6.902, 5.7], [9.941, 4.345, 10.062], [5.087, 9.487, 11.332], [7.092, 7.343, 11.05], [9.976, 4.324, 5.668], [4.895, 9.647, 8.388], [7.15, 6.618, 8.301], [6.222, 2.207, 5.507], [4.73, 0.68, 18.284], [1.322, 7.847, 10.55], [7.487, 4.775, 5.235], [0.604, 3.731, 7.792], [3.409, 4.463, 6.227], [5.507, 8.925, 7.07], [6.265, 3.812, 5.793], [6.149, 4.341, 11.448], [3.327, 6.847, 12.24], [0.049, 7.833, 8.089], [3.768, 5.434, 15.367], [2.859, 7.511, 6.688], [8.001, 8.09, 12.158], [9.984, 9.557, 6.089], [9.57, 9.042, 13.766], [9.77, 0.587, 6.581], [9.08, 3.435, 21.476], [2.087, 8.686, 21.483], [7.33, 10.099, 21.961], [3.83, 1.04, 23.49], [7.422, 4.905, 19.828], [5.59, 5.122, 19.057], [1.99, 6.768, 19.435], [5.582, 2.187, 23.064], [9.734, 2.7, 17.809], [8.628, 7.854, 16.03], [3.836, 8.731, 23.441], [9.102, 8.837, 19.411], [2.541, 8.174, 17.993], [2.083, 5.964, 21.673], [7.333, 6.29, 23.485], [10.633, 10.15, 19.81], [7.332, 4.849, 21.96], [2.083, 3.436, 21.479], [6.333, 5.276, 17.277], [5.585, 3.433, 21.477], [3.831, 10.099, 21.965], [0.045, 7.318, 19.408], [9.082, 8.684, 21.479], [6.873, 7.138, 16.922], [0.333, 6.29, 23.488], [5.58, 0.712, 21.676], [7.332, 1.041, 23.486], [8.573, 1.366, 12.896], [3.022, 3.613, 15.434], [9.446, 5.366, 17.263], [9.081, 2.187, 23.061], [3.833, 3.482, 23.435], [0.605, 4.886, 19.781], [2.084, 7.435, 23.065], [2.082, 0.714, 21.675], [0.331, 1.042, 23.488], [3.834, 6.288, 23.486], [2.448, 2.86, 13.725], [0.95, -0.091, 16.911], [3.605, 5.292, 19.852], [0.332, 10.101, 21.964], [3.832, 4.849, 21.959], [9.242, 5.602, 19.142], [0.885, 7.824, 15.6], [2.525, 7.033, 16.202], [10.513, 0.987, 18.292], [8.103, 7.262, 18.652], [0.751, 1.074, 12.909], [4.375, 2.385, 16.157], [5.583, 7.436, 23.061], [2.082, 2.187, 23.063], [0.331, 8.732, 23.439], [5.574, 9.09, 19.29], [3.896, 7.958, 14.897], [1.245, 5.027, 14.92], [9.082, 0.711, 21.673], [2.837, 10.288, 18.114], [5.58, 8.684, 21.476], [10.053, 9.272, 15.868], [7.348, 9.822, 19.87], [5.583, 5.961, 21.671], [3.747, 9.614, 19.841], [7.33, 8.732, 23.436], [6.519, 6.869, 14.854], [7.332, 3.483, 23.437], [10.135, 2.511, 14.851], [0.329, 3.483, 23.434], [0.332, 4.851, 21.961], [9.083, 7.436, 23.064], [9.083, 5.963, 21.674], [5.398, 7.182, 18.716], [10.315, 3.878, 16.311], [9.028, 10.026, 17.706], [4.316, 9.764, 14.759], [9.219, 5.021, 14.507], [6.404, 9.123, 17.362], [6.75, 1.813, 17.237], [4.674, 3.309, 18.523], [10.082, 3.389, 12.405], [10.278, 6.598, 12.648], [7.566, 10.187, 13.498], [4.823, 6.168, 13.661], [10.321, 8.568, 12.122], [6.099, 10.438, 15.139], [8.584, 0.2, 15.371], [8.465, 6.975, 14.1], [1.697, 3.323, 16.87], [10.649, 5.023, 13.487], [2.147, 5.719, 17.754], [7.23, 0.165, 16.606], [5.51, 9.526, 12.876], [1.911, 1.482, 18.816], [2.328, 3.619, 19.027], [3.154, 0.276, 13.783]]}, "run_times": ["melt and quench of 2 cells with the learned potential PET-MAD, 64 runs (166 atoms): 2,174 to 5,168 s each on 4 vCPUs (AMD EPYC, Intel Xeon).", "r²SCAN relaxation, 128 runs (166 atoms): 127 to 1,199 s each on 16 vCPUs (AMD EPYC, Intel Xeon).", "HSE06 single point, 3 runs (166 atoms): 508 to 997 s each on 16 vCPUs (AMD EPYC, Intel Xeon)."]}